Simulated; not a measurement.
{"formula": "Zn7Al6", "space_group": "R-3m", "property": "orbital make-up of the electronic states", "method": {"name": "r²SCAN, with Löwdin's projections of the states", "program": "our DFT code", "known_error": "In our tests on 61 crystals, our DFT code and VASP agreed within 0.05 eV on a centre and 1 point on a share nine times in ten, but another choice of orbitals often changes a share by 10 to 60% of itself, and typically moves a centre by 0.1 eV, or by 0.3 for an early metal's d and 0.7 for a metal's p."}, "notes": ["Our DFT code projects the states on free atoms' orbitals, made orthogonal by Löwdin's method, and our own script averages over energy, so counts and shares are approximate.", "A shell's centre is the mean energy of the middle 80% of its filled states, over all its element's atoms, and its marks are the means around their 10% and 90% points. Its count includes its share of the bonds, so a formally empty shell has one too.", "In our tests against measurement (in arXiv:1505.05245 and arXiv:2007.11150), r²SCAN put the d states of Zn and Cd 1.6 to 3.2 eV too high.", "Energies are from the Fermi level, and states are counted down to −17 eV. A shell may have gaps between its marks, so its centre is a mean and needn't be a level. Weight in a distant band can pull a mark far out, and the centre too.", "Densities of states are of both spins, and are converged to about 5%, except beside narrow peaks and in dips. Those at the Fermi level are averaged over about 0.1 eV, so beside a steep edge they take in its tail."], "caution": "Some of these results are doubtful; see the notes after them.", "values": {"filled_shells": {"Zn 3d": {"electrons_per_atom": 9.9, "centre_eV": -8.25, "lower_mark_eV": -8.9, "upper_mark_eV": -7.6}, "Al 3p": {"electrons_per_atom": 2.6, "centre_eV": -4.44, "lower_mark_eV": -9.0, "upper_mark_eV": -0.9}}, "states_at_the_fermi_level_per_eV_per_atom": 0.32, "mean_states_per_eV_per_atom_in_ranges_from_the_fermi_level": {"−1.5 to 0 eV": 0.3, "−0.3 to 0 eV": 0.32, "0 to 0.3 eV": 0.33, "0 to 1.5 eV": 0.33}, "shares_at_the_fermi_level_percent": {"Al 3p": 42, "Zn 3d": 2, "the rest": 56}, "states_at_the_fermi_level_per_eV_per_atom_of_its_element": {"Zn 3d": 0.014, "Al 3p": 0.29}}, "structure": {"cell": {"a": 4.992, "c": 27.823}, "sites": [["Zn", "3a", 0, 0, 0], ["Zn", "18h", 0.1655, 0.8345, 0.7451], ["Al", "6c", 0, 0, 0.1657], ["Al", "6c", 0, 0, 0.3472], ["Al", "6c", 0, 0, 0.4536]], "relaxed_in": "r²SCAN", "starting_structure": "a calculated one from the Alexandria database"}, "ground_state": {"method": "r²SCAN", "program": "our DFT code", "energy_above_hull_meV_per_atom": 88, "magnetic_order": "none"}, "notes_on_the_results": {"notes": ["Within 1.5 eV of the Fermi level the density of states, per eV and atom and averaged over about 0.1 eV, is highest (0.35) at the upper end of that range. Within 1.5 eV of the Fermi level it is lowest (0.26) at the lower end of that range.", "The rest of the states lies in shells that aren't named, such as most elements' outer s, or in no orbital, as between the atoms. At the Fermi level it is so large that the named shells are a poor description. Most metals' empty p shells aren't projected on, so their neighbours' counts and shares take in part of that weight."]}, "run_times": {"this_property": ["Our DFT code, r²SCAN single point with density of states (13 atoms, 8×8×8 k-mesh, 15×15×15 k-mesh for the density of states): 24 s on 16 vCPUs (AMD EPYC)."]}}